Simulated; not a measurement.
{"reaction": "Zr(MeCp)Me3 → Zr(MeCp)Me2 + Me", "what": "Loss of Me from trimethyl(methylcyclopentadienyl)zirconium as a radical, in the gas", "ligands": {"MeCp": "methylcyclopentadienyl", "Me": "methyl"}, "about": "Each species is calculated as one uncharged molecule in vacuum, in its lowest form found, whatever its form in a real solid, liquid or vapour. Molecules are chosen to fill series, and some have never been made.", "series": ["Loss of Me from M(MeCp)Me3 as a radical, in the gas", "Loss of X from Zr(MeCp)X3 as a radical, in the gas", "Loss of Me from ZrMe3Z as a radical, in the gas"], "method": {"program": "The DFT code, in Gaussian basis sets, with all electrons and scalar relativity (X2C).", "structures": "Shapes, conformers and spins were searched with the learned potential OrbMol-v2. The lowest few of each spin were then relaxed in PBE0-D3(BJ), which also gave the harmonic vibrations. That used x2c-TZVPPall on C and H, and the energies' basis on other atoms.", "energies": "Single points on those structures, each with a search for lower electronic states, in x2c-TZVPPall (quadruple zeta from K on) with added diffuse functions, and with no counterpoise correction. Open shells are unrestricted, and so is a singlet where that lowers it. Each species has the spin that is lowest in ωB97M-V, which is the main method. ωB97M(2) is a double hybrid. Its second-order term can fail badly for a partly filled d shell, above all in the first row.", "CCSD(T)": "On restricted Hartree–Fock orbitals, in x2c-TZVPPall, plus MP2's change on going to x2c-QZVPPall with added diffuse functions. Hf to Hg instead have cc-pwCVTZ-PP and cc-pwCVQZ-PP, with core potentials. The valence is correlated, with any shells just under it, and the rest is frozen. It isn't extrapolated to a complete basis.", "thermal_terms": "An ideal gas at 1 bar, of rigid rotors with PBE0-D3(BJ)'s unscaled harmonic vibrations. The entropy of modes under about 100 cm⁻¹ is damped by Grimme's formula. Only one conformer counts, so entropies and free energies of floppy molecules are rough. All the methods share these terms, and the spin–orbit shift.", "charges_and_bond_orders": "Intrinsic charges and spin populations come from the DFT code's own form of intrinsic atomic orbitals, and bond orders are Wiberg–Mayer indices in similar orbitals.", "spin_orbit_coupling": "Its shift is that of self-consistent two-component PBE0, in a triple-zeta basis with spin–orbit core potentials on heavy atoms. A light degenerate radical has its first-order lowering instead, and a free F, Cl or Br atom has its hydride's shift plus that lowering (an atom's from the DFT code's built-in PBE atom)."}, "check_against_measurements": "This reaction counts as unchecked, as the check had too few cases like it. On 30 measured transition metals' bond enthalpies (nearly all to F, Cl or methyl, and none of them to Zr or Hf), ωB97M-V is off by a mean of 18 kJ/mol (4.8%), and passes the marks that were set beforehand.", "check_of_the_search": "Of 139 random reactions that were searched again, with 2.5 times the effort and other random starts, 0 of 263 species and 2 of 32 saddles came out over 4 kJ/mol lower. The largest fall in a barrier was 41 kJ/mol (13%). The reaction enthalpies moved by a mean of 0.1 kJ/mol (0.04%). That leaves out 1 whose repeat hadn't ended.", "products_less_reactants": {"enthalpy_at_298_K_kJ_per_mol": {"ωB97M-V": 305.1, "PBE0-D3(BJ)": 293.7, "r²SCAN-D4": 282.5, "ωB97M(2)": 304.8, "CCSD(T)": 302.0}, "agreement": "The 5 values agree on its sign. They span 23 kJ/mol, or 7% of ωB97M-V's.", "its_parts_kJ_per_mol": {"ωB97M-V electronic energy": 316.4, "spin–orbit shift": -0.1, "PBE0-D3(BJ) zero-point energy": -15.5, "heating to 298 K": 4.3}, "PBE0-D3(BJ)_entropy_at_298_K_J_per_mol_K": 164, "ωB97M-V_Gibbs_energy_at_1_bar_kJ_per_mol": {"298 K": 256, "500 K": 223, "700 K": 191}, "D3(BJ)_dispersion's_part_of_PBE0's_value_kJ_per_mol": 12.6}, "the_broken_bond_in_PBE0-D3(BJ)": {"ligand": "Me", "distances_Å": {"Zr–C": 2.237}, "bond_order": 0.84, "relaxed_force_constant_N_per_m": 169, "ligand's_intrinsic_charge_e": -0.4, "ligand's_Bader_charge_e": -0.57, "electronic_energy_to_part_the_unrelaxed_fragments_kJ_per_mol": 355, "their_relaxation_afterwards_kJ_per_mol": {"the rest": -10, "the ligand": -39}}, "ceilings_on_the_rate": {"method": "A rough ceiling, as no path was searched: the equilibrium constant, times the rate at which the two products would rejoin if every collision of hard spheres 5 Å across did so, and at most kT/h. A barrier to rejoining, a change of spin or the need to line up makes the real rate lower, perhaps by powers of ten. It's the forward rate alone, in the high-pressure limit, so a small molecule at a reactor's pressure can be far slower, and a surface far faster. The rates aren't checked against measurements, and an error of 10 kJ/mol changes one 8-fold at 300 °C. The methods share their entropies, whose error can be tenfold too, and isn't in the spread.", "200 °C": {"log10_of_the_rate_per_s": {"ωB97M-V": -15.1, "PBE0-D3(BJ)": -13.8, "r²SCAN-D4": -12.6, "ωB97M(2)": -15.1, "CCSD(T)": -14.8}, "spread_across_methods_in_powers_of_ten": 2.5, "in_ωB97M-V": {"set_by": "the products' parting", "ΔH_kJ_per_mol": 305, "log10_of_the_prefactor_of_exp(−ΔH/RT)_per_s": 18.5}}, "300 °C": {"log10_of_the_rate_per_s": {"ωB97M-V": -9.3, "PBE0-D3(BJ)": -8.2, "r²SCAN-D4": -7.2, "ωB97M(2)": -9.2, "CCSD(T)": -9.0}, "spread_across_methods_in_powers_of_ten": 2.1, "in_ωB97M-V": {"set_by": "the products' parting", "ΔH_kJ_per_mol": 304, "log10_of_the_prefactor_of_exp(−ΔH/RT)_per_s": 18.4}}, "400 °C": {"log10_of_the_rate_per_s": {"ωB97M-V": -5.2, "PBE0-D3(BJ)": -4.3, "r²SCAN-D4": -3.4, "ωB97M(2)": -5.2, "CCSD(T)": -5.0}, "spread_across_methods_in_powers_of_ten": 1.8, "in_ωB97M-V": {"set_by": "the products' parting", "ΔH_kJ_per_mol": 303, "log10_of_the_prefactor_of_exp(−ΔH/RT)_per_s": 18.3}}}, "species": [{"species": "Zr(MeCp)Me3", "name": "trimethyl(methylcyclopentadienyl)zirconium", "formula": "C9H16Zr", "spin": "singlet", "starts_relaxed": {"by the learned potential": 24, "by DFT, until clearly higher": 2}, "in_PBE0-D3(BJ)": {"bonds_to_the_centre": [{"ligand": "MeCp", "count": 1, "binds": "by 5 of its 5 possible donor atoms", "distances_Å": {"Zr–C": [2.504, 2.505, 2.509, 2.509, 2.524]}, "sum_of_those_bonds'_orders": 1.22, "ligand's_intrinsic_charge_e": -0.26}, {"ligand": "Me", "count": 3, "distances_Å": {"Zr–C": 2.237}, "bond_order": 0.84, "relaxed_force_constant_N_per_m": 169, "ligand's_intrinsic_charge_e": -0.4}], "angles_degrees": {"C–Zr–C": [107], "C–Zr–MeCp": [111, 113]}, "centre's_charge_e": {"intrinsic": 1.44, "Bader": 2.19}, "dipole_moment_D": 1.41, "highest_filled_level_eV": -6.89, "orbital_gap_eV": 6.12, "zero_point_energy_kJ_per_mol": 560.7, "entropy_at_298_K_J_per_mol_K": 509, "strongest_harmonic_infrared_bands_[cm⁻¹,km/mol]": [[476, 87], [485, 49], [533, 102], [821, 103], [1156, 66]], "atoms_Å": "Zr 0.000 0.000 0.000; C -1.449 -1.920 0.713; C -0.335 -2.501 0.066; C 0.702 -3.365 0.700; C -0.388 -2.116 -1.292; C -1.534 -1.312 -1.483; C -2.189 -1.191 -0.244; H -1.684 -2.017 1.761; H 1.657 -3.289 0.177; H 0.863 -3.096 1.744; H 0.395 -4.414 0.674; H 0.333 -2.388 -2.047; H -1.839 -0.847 -2.408; H -3.083 -0.616 -0.055; C 0.292 0.254 2.203; H -0.634 0.505 2.732; H 0.973 1.111 2.318; H 0.748 -0.593 2.723; C 2.030 -0.101 -0.934; H 2.623 -0.987 -0.694; H 2.002 -0.007 -2.025; H 2.578 0.772 -0.548; C -0.965 1.871 -0.749; H -0.297 2.695 -0.457; H -1.073 1.913 -1.838; H -1.947 2.079 -0.313"}}, {"species": "Zr(MeCp)Me2", "name": "dimethyl(methylcyclopentadienyl)zirconium", "formula": "C8H13Zr", "spin": "doublet", "⟨S²⟩_in_ωB97M-V": 0.752, "starts_relaxed": {"by the learned potential": 24, "by DFT, until clearly higher": 2}, "in_PBE0-D3(BJ)": {"bonds_to_the_centre": [{"ligand": "MeCp", "count": 1, "binds": "by 5 of its 5 possible donor atoms", "distances_Å": {"Zr–C": [2.455, 2.457, 2.486, 2.514, 2.546]}, "sum_of_those_bonds'_orders": 1.32, "ligand's_intrinsic_charge_e": -0.31}, {"ligand": "Me", "count": 2, "distances_Å": {"Zr–C": 2.235}, "bond_order": 0.83, "relaxed_force_constant_N_per_m": 143, "ligand's_intrinsic_charge_e": -0.42}], "angles_degrees": {"C–Zr–C": [116], "C–Zr–MeCp": [115, 121]}, "centre's_charge_e": {"intrinsic": 1.16, "Bader": 1.78}, "centre's_intrinsic_spin_population": 0.98, "dipole_moment_D": 1.43, "highest_filled_level_eV": -4.48, "orbital_gap_eV": 3.22, "zero_point_energy_kJ_per_mol": 467.1, "entropy_at_298_K_J_per_mol_K": 478, "strongest_harmonic_infrared_bands_[cm⁻¹,km/mol]": [[502, 64], [526, 40], [796, 35], [1143, 59], [3046, 49]], "atoms_Å": "Zr 0.000 0.000 0.000; C 1.074 1.937 1.128; C 2.156 1.249 0.526; C 3.029 1.765 -0.567; C 2.244 -0.017 1.133; C 1.234 -0.119 2.121; C 0.524 1.100 2.131; H 0.768 2.947 0.898; H 3.872 2.325 -0.153; H 3.436 0.951 -1.168; H 2.483 2.438 -1.230; H 2.951 -0.789 0.870; H 1.054 -0.968 2.762; H -0.318 1.336 2.765; C 0.884 -1.232 -1.642; H 0.993 -0.522 -2.481; H 0.139 -1.977 -1.956; H 1.841 -1.745 -1.532; C -2.064 -0.574 0.655; H -2.232 -0.843 1.700; H -2.711 0.293 0.439; H -2.431 -1.404 0.036"}}, {"species": "Me", "name": "methyl radical", "formula": "CH3", "smiles": "[CH3]", "spin": "doublet", "⟨S²⟩_in_ωB97M-V": 0.753}], "run_times": ["search over shapes, conformers and spins, with the learned potential OrbMol-v2, 3 runs (4 to 26 atoms): 14 to 238 s each on 4 vCPUs (AMD EPYC).", "PBE0-D3(BJ) relaxations and vibrations, in the DFT code (26 atoms): 342 s on 16 vCPUs (AMD EPYC).", "single points in four functionals, with PBE0's charges and bond orders, in the DFT code (26 atoms): 195 s on 16 vCPUs (AMD EPYC).", "PBE0-D3(BJ) relaxations and vibrations, in the DFT code (22 atoms): 807 s on 8 vCPUs (AMD EPYC).", "single points in four functionals, with PBE0's charges and bond orders, in the DFT code (22 atoms): 464 s on 8 vCPUs (AMD EPYC).", "PBE0-D3(BJ) relaxations and vibrations, in the DFT code (4 atoms): 14 s on 4 vCPUs (Intel Xeon).", "single points in four functionals, with PBE0's charges and bond orders, in the DFT code (4 atoms): 15 s on 4 vCPUs (AMD EPYC).", "PBE0 single points without and with spin–orbit coupling, in the DFT code, 2 runs (22 to 26 atoms): 26 to 188 s each on 8 vCPUs (AMD EPYC).", "CCSD(T) in a triple-zeta basis, and MP2 in a quadruple-zeta one, in the DFT code, 2 runs (22 to 26 atoms): 34 to 81 s each on one H200.", "PBE0 single points without and with spin–orbit coupling, in the DFT code (4 atoms): 3 s on 4 vCPUs (AMD EPYC).", "CCSD(T) in a triple-zeta basis, and MP2 in a quadruple-zeta one, in the DFT code (4 atoms): 4 s on 4 vCPUs (AMD EPYC).", "PBE0-D3(BJ) single points of the two unrelaxed fragments, in the DFT code (22 atoms): 21 s on 8 vCPUs (AMD EPYC)."]}